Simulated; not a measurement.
{"formula": "ScRu2Si", "space_group": "Cmcm", "property": "Bader charges", "method": {"name": "r²SCAN, with Bader's analysis of the density", "program": "our DFT code", "known_error": "In our tests on over 100 crystals, our DFT code's and VASP's mean charges of an element differed by 0.01 e in the median, and by about 0.3 e at most, in perchlorates, where our DFT code's match a calculation with all the electrons."}, "notes": ["A Bader charge is not an oxidation state: in a salt it's usually smaller, and in an alloy it also counts how the atoms share the space.", "Our own script averages the atoms' charges, and gives any maximum of the density on a bond between two like atoms of a non-metal or metalloid to those atoms.", "Electrons between the atoms, as in an electride, count as an atom's unless the density has a maximum there."], "structure": {"cell": {"a": 3.095, "b": 10.476, "c": 7.304}, "sites": [["Sc", "4c", 0, 0.0354, 0.25], ["Ru", "8f", 0, 0.3585, 0.0339], ["Si", "4c", 0, 0.7654, 0.25]], "relaxed_in": "r²SCAN", "starting_structure": "a calculated one from the Alexandria database"}, "values": {"mean_charges_e": {"Sc": 1.57, "Ru": -1.0, "Si": 0.42}, "mean_basin_volumes_Å3": {"Sc": 9.9, "Ru": 18.9, "Si": 11.5}}, "ground_state": {"method": "r²SCAN", "program": "our DFT code", "energy_above_hull_meV_per_atom": 42, "magnetic_order": "none"}, "run_times": {"this_property": ["Our DFT code, r²SCAN single point with Bader charges (8 atoms, 864 k-points): 57 s on 4 vCPUs (Intel Xeon)."]}}